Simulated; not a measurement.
{"formula": "Cr2NiRh6", "space_group": "Fmmm", "property": "magnetic ordering temperature, exchange couplings and magnons", "method": {"name": "r²SCAN linear response, with a classical Monte Carlo", "program": "The DFT code and UppASD 6.0.2"}, "notes": ["The spins are turned slightly, with all the electrons free to relax, and the energy is mapped on E = −Σ J e·e over pairs of unit vectors, so a positive J favours parallel spins.", "The Curie–Weiss temperature is much rougher than an ordering temperature, and can have the wrong sign where couplings compete.", "A coupling's neighbours are the number of such pairs that an atom of its first site has, on average.", "An element's sites are numbered as they come in the structure.", "The remaining notes are on the crystal's structure and ground state.", "r²SCAN puts the magnetic metals Cr, Fe and Co too low in energy beside many of their compounds, so one that has been made can seem unstable, most of all where that element is among its competing phases.", "r²SCAN can give a metal moments that are too large, or that the real one lacks, and can choose the wrong order."], "caution": "Some of these results are doubtful; see the notes after them.", "structure": {"cell": {"a": 3.786, "b": 11.061, "c": 11.38}, "sites": [["Cr", "8i", 0, 0, 0.3413], ["Ni", "4a", 0, 0, 0], ["Rh", "8h", 0, 0.3362, 0], ["Rh", "16m", 0, 0.1598, 0.1682]], "relaxed_in": "r²SCAN", "starting_structure": "a calculated one from the Alexandria database"}, "values": {"curie_temperature_K": 523, "mean_field_temperature_K": 582, "curie_weiss_temperature_K": 582, "model_keeps_the_order": true, "magnon_bandwidth_meV": 213, "mean_spins_by_hirshfeld_partitioning_μB": {"Cr": 2.47}, "chief_couplings": [{"pair": "Cr–Cr", "distance_Å": 2.81, "neighbours": 2, "J_meV": 1.0}, {"pair": "Cr–Cr", "distance_Å": 3.61, "neighbours": 1, "J_meV": 13.3}, {"pair": "Cr–Cr", "distance_Å": 3.79, "neighbours": 2, "J_meV": 4.9}, {"pair": "Cr–Cr", "distance_Å": 5.23, "neighbours": 2, "J_meV": 17.6}, {"pair": "Cr–Cr", "distance_Å": 6.87, "neighbours": 4, "J_meV": 7.8}, {"pair": "Cr–Cr", "distance_Å": 7.02, "neighbours": 4, "J_meV": 6.9}, {"pair": "Cr–Cr", "distance_Å": 7.77, "neighbours": 1, "J_meV": 1.6}]}, "ground_state": {"method": "r²SCAN", "program": "dft", "energy_above_hull_meV_per_atom": 62, "magnetic_order": "ferrimagnetic"}, "notes_on_the_results": {"notes": ["In this calculation it is a metal. The moments on Ni (0.55 μB), Rh1 (0.46 μB) and Rh2 (0.39 μB) count as induced, and not as spins. Induced moments are by Hirshfeld's partitioning. The spins of Cr are given the atoms' own moments, by Hirshfeld's partitioning, since the DFT code's figure for the moment that turns with each is much smaller, or of the other sign. The magnons depend on that choice, and are rough.", "All of one atom's couplings add up to: Cr +150 meV. The model fades them out between 12 and 24 Å, and each sum is of the faded ones, though the chief couplings are given whole.", "In the model this order is stable against every small turn, so no spiral, canting or other order lies lower.", "The magnons are from linear spin-wave theory without anisotropy, and the stiffness D of ħω = Dq² is 2510 meV Å², the geometric mean of three principal values that run from 2300 to 3000. That is an exchange stiffness A of 16 pJ/m. The stiffness is for the crystal's own net moment, which is 0.39 times the sum of the model's spins. With the two so far apart, neither stiffness is given as a value. The higher magnons would be broadened by the electrons' spin flips.", "The response is on a k-mesh of 1,029 points, with a smearing of 0.1 eV.", "A metal's distant couplings converge slowly. In our test on 142 metals of up to 16 atoms, by the force theorem, a k-mesh 1.5 times as fine, with the couplings faded out by 36 Å, changed the mean-field temperature by a median 1%. It changed those stiffnesses and magnon speeds that we would give as values by a median 3%, and one in ten by over 14%, and it reversed the order's stability against small turns in 9 of the metals."]}, "run_times": {"this_property": ["r²SCAN single point (9 atoms, 160 k-points, spin-polarised, light settings): 18 s on 4 vCPUs (Intel Xeon).", "r²SCAN single point with exchange couplings (9 atoms, 1,029 k-points, spin-polarised): 8.7 min on 8 vCPUs (Intel Xeon).", "UppASD, classical Heisenberg Monte Carlo temperature scan with the model's ground state and spin waves (2 spins and 950 couplings per cell, supercells of some thousands of spins): 7.3 min on 2 vCPUs (AMD EPYC).", "Together these used 85 vCPU-minutes."]}}